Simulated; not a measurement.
{"formula": "CoSO4", "space_group": "Cmcm", "property": "effective masses", "method": {"name": "r²SCAN+U without spin–orbit coupling or phonons, as the bare bands' conductivity masses, averaged over each edge's carriers at 300 K", "program": "The DFT code and BoltzTraP2 26.3.1"}, "notes": ["A carrier's mass is the harmonic mean over directions.", "The distance to the next band is the least at one k-point, among the states within 0.1 eV of the edge.", "The moments are held in their order, which a real crystal may have lost at 300 K. Another order, even of nearly the same energy, can halve or double a heavy mass.", "Values are capped at 50 mₑ. A heavier mass is only rough, and the interpolation's noise can make it far too light.", "These masses can depend strongly on the U, and with the same U two codes differed by a quarter in one of our tests. Real carriers in such a crystal may hop as small polarons, which are left out.", "The remaining notes are on the crystal's structure and ground state.", "In our tests on oxides, the gap in r²SCAN with a U missed measured ones by 0.5 eV on average, and was about as often too wide as too narrow.", "r²SCAN+U can choose the wrong magnetic order, or give one to a crystal that really has none."], "caution": "Some of these results are doubtful; see the notes after them.", "values": {"electron_mass_mₑ": "over 50", "electron_masses_by_direction_mₑ": {"along c": "over 50", "along a": "over 50", "along b": "over 50"}, "electron_density_of_states_mass_mₑ": 42, "effective_density_of_conduction_states_at_300_K_per_cm3": 6.9e+21, "distance_to_the_next_conduction_band_of_its_spin_eV": 0.0, "hole_mass_mₑ": 5.9, "hole_masses_by_direction_mₑ": {"along a": 3.7, "along c": 6.0, "along b": 14}, "hole_density_of_states_mass_mₑ": 6.2, "effective_density_of_valence_states_at_300_K_per_cm3": 3.8e+20, "distance_to_the_next_valence_band_of_its_spin_eV": 0.0}, "structure": {"cell": {"a": 5.19, "b": 7.905, "c": 6.536}, "sites": [["Co", "4a", 0, 0, 0], ["S", "4c", 0, 0.3508, 0.25], ["O", "8f", 0, 0.2503, 0.0624], ["O", "8g", 0.2348, 0.4616, 0.25]], "relaxed_in": "r²SCAN+U (U = 2.3 eV on Co)", "starting_structure": "a calculated one from the Materials Project"}, "ground_state": {"method": "r²SCAN+U", "program": "dft", "energy_above_hull_meV_per_atom": 0, "magnetic_order": "antiferromagnetic"}, "notes_on_the_results": {"notes": ["Electrons: 87 mₑ along c, 610 along a and 1400 along b, with a harmonic mean of 220. Their density-of-states mass, with all bands and valleys, is 42.5 mₑ. At the edge's own wavevector, the next band of its spin lies 0.03 eV higher. Among the states within 0.1 eV of the edge, that vertical distance falls to zero.", "The magnetic cell is twice as large as the crystal's primitive cell. That folds the bands, so the next band can be the same one, brought from another wavevector."], "on_the_method": {"known_error": "We have no test on magnets or on bands as narrow as its electrons' and holes', whose masses depend strongly on the functional and the U, and whose real carriers often hop as small polarons."}}, "run_times": {"this_property": ["r²SCAN+U single point with band energies, 5 runs (24 atoms, 144 k-points, spin-polarised): from 12 s (bands at 45 k-points) to 39 s (bands at 320 k-points) on 16 vCPUs (AMD EPYC), summing to 2.5 min.", "BoltzTraP2, band interpolation and Boltzmann transport (24 atoms, 14 bands, 482 irreducible k-points): 8 s on 4 vCPUs (AMD EPYC).", "Together these used 41 vCPU-minutes."]}}